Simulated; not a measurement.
{"series": "Capture at the levels of As_i in silicon", "what_changes": "the charge", "about": "These values are gathered from the members' own records, and the series may have further members that aren't given here. A pair of members is compared in the methods that have both. The methods disagree on it if two put it in opposite orders, each by more than any stated margin, and it's otherwise too close to tell if one is within that margin. Signs are counted likewise. A percentage is null where the mean size is within the margin. Agreement between methods doesn't show that they're right.", "quantities": [{"quantity": "the level above the valence band, in eV", "methods_and_checks": ["DFT, in supercells of 120 to 224 sites, with the screened hybrid HSE06, r²SCAN with 1/ε∞ of exact exchange (DD-r²SCAN), the middle-range hybrid HISS and plain r²SCAN. Each has its own band edges and its own curves, along the line between the two charges' minima. A small v is a vacancy. HSE06's levels passed their lab check, missing 55 measured ones, mostly in Si, Ge and GaN, by 0.13 eV on average (10% of the gap), while HISS's and r²SCAN's failed it. HSE06's differences within a host missed by 0.14 eV, nearly their own mean size, its only three in oxides were about 0.4 eV too shallow, and no gate oxide or silicon nitride was checked."], "members": [{"member": "(+1/0)", "note": "Its own record has further notes.", "HSE06": 0.39, "DD-r²SCAN": 0.29, "HISS": 0.46, "r²SCAN": 0.13}, {"member": "(0/-1)", "note": "Its own record has further notes.", "HSE06": 0.8, "DD-r²SCAN": 0.76, "HISS": 1.03, "r²SCAN": 0.52}], "agreement": {"margin": 0.03, "all methods": {"on_each_member's_sign": {"agree": 2, "disagree": 0}, "on_each_pair's_order": {"agree": 1, "disagree": 0}}, "DD-r²SCAN against HSE06": {"on_each_member's_sign": {"agree": 2, "disagree": 0}, "on_each_pair's_order": {"agree": 1, "disagree": 0}, "mean_difference": -0.07, "mean_absolute_difference_as_percent_of_the_mean_size": 11.8, "mean_absolute_difference_in_changes_between_members_as_percent_of_their_mean_size": 14.6}, "HISS against HSE06": {"on_each_member's_sign": {"agree": 2, "disagree": 0}, "on_each_pair's_order": {"agree": 1, "disagree": 0}, "mean_difference": 0.15, "mean_absolute_difference_as_percent_of_the_mean_size": 25.2, "mean_absolute_difference_in_changes_between_members_as_percent_of_their_mean_size": 39.0}, "r²SCAN against HSE06": {"on_each_member's_sign": {"agree": 2, "disagree": 0}, "on_each_pair's_order": {"agree": 1, "disagree": 0}, "mean_difference": -0.27, "mean_absolute_difference_as_percent_of_the_mean_size": 45.4, "mean_absolute_difference_in_changes_between_members_as_percent_of_their_mean_size": 4.9}}}, {"quantity": "the mean of the two charges' relaxation energies, in eV", "methods_and_checks": ["DFT, in supercells of 120 to 224 sites, with the screened hybrid HSE06, r²SCAN with 1/ε∞ of exact exchange (DD-r²SCAN), the middle-range hybrid HISS and plain r²SCAN. Each has its own band edges and its own curves, along the line between the two charges' minima. A small v is a vacancy. These missed their lab check: 20 in HSE06, mostly in GaN, were too large by 0.17 eV on average (53% of their mean), as an offset and not a factor, though changes within a host were good to 28%."], "members": [{"member": "(+1/0)", "note": "Its own record has further notes.", "HSE06": 0.3, "DD-r²SCAN": 0.3, "HISS": 0.37, "r²SCAN": 0.26}, {"member": "(0/-1)", "note": "Its own record has further notes.", "HSE06": 0.13, "DD-r²SCAN": 0.12, "HISS": 0.14, "r²SCAN": 0.1}], "agreement": {"margin": 0.03, "all methods": {"on_each_member's_sign": {"agree": 2, "disagree": 0}, "on_each_pair's_order": {"agree": 1, "disagree": 0}}, "DD-r²SCAN against HSE06": {"on_each_member's_sign": {"agree": 2, "disagree": 0}, "on_each_pair's_order": {"agree": 1, "disagree": 0}, "mean_difference": -0.005, "mean_absolute_difference_as_percent_of_the_mean_size": 2.3, "mean_absolute_difference_in_changes_between_members_as_percent_of_their_mean_size": 5.9}, "HISS against HSE06": {"on_each_member's_sign": {"agree": 2, "disagree": 0}, "on_each_pair's_order": {"agree": 1, "disagree": 0}, "mean_difference": 0.04, "mean_absolute_difference_as_percent_of_the_mean_size": 18.6, "mean_absolute_difference_in_changes_between_members_as_percent_of_their_mean_size": 35.3}, "r²SCAN against HSE06": {"on_each_member's_sign": {"agree": 2, "disagree": 0}, "on_each_pair's_order": {"agree": 1, "disagree": 0}, "mean_difference": -0.035, "mean_absolute_difference_as_percent_of_the_mean_size": 16.3, "mean_absolute_difference_in_changes_between_members_as_percent_of_their_mean_size": 5.9}}}]}